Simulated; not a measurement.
{"formula": "La3Ru3Zn", "space_group": "P2_1/m", "property": "orbital make-up of the electronic states", "method": {"name": "r²SCAN, with Löwdin's projections of the states", "program": "our DFT code", "known_error": "In our tests on 61 crystals, our DFT code and VASP agreed within 0.05 eV on a centre and 1 point on a share nine times in ten, but another choice of orbitals often changes a share by 10 to 60% of itself, and typically moves a centre by 0.1 eV, or by 0.3 for an early metal's d and 0.7 for a metal's p."}, "notes": ["Our DFT code projects the states on free atoms' orbitals, made orthogonal by Löwdin's method, and our own script averages over energy, so counts and shares are approximate.", "A shell's centre is the mean energy of the middle 80% of its filled states, over all its element's atoms, and its marks are the means around their 10% and 90% points. Its count includes its share of the bonds, so a formally empty shell has one too.", "In our tests against measurement (in arXiv:1505.05245 and arXiv:2007.11150), r²SCAN put the d states of Zn and Cd 1.6 to 3.2 eV too high.", "Energies are from the Fermi level, and states are counted down to −12 eV, or −17 for La 5d and Zn 3d. A shell may have gaps between its marks, so its centre is a mean and needn't be a level. Weight in a distant band can pull a mark far out, and the centre too.", "Densities of states are of both spins, and are converged to about 5%, except beside narrow peaks and in dips. Those at the Fermi level are averaged over about 0.1 eV, so beside a steep edge they take in its tail.", "The rest of the states lies in shells that aren't named, such as most elements' outer s, or in no orbital, as between the atoms. Most metals' empty p shells aren't projected on, so their neighbours' counts and shares take in part of that weight.", "The d shell of La is wide enough to take in part of the neighbours' states, so its weight in the filled states and at the Fermi level can be too high.", "The f shell of La is empty in the free atom, so its count is mixed in from other states, and its weight in the filled states and at the Fermi level depends much on the projection."], "values": {"filled_shells": {"La 5d": {"electrons_per_atom": 2.2, "centre_eV": -2.08, "lower_mark_eV": -4.1, "upper_mark_eV": -0.6}, "La 4f": {"electrons_per_atom": 0.2, "centre_eV": -1.48, "lower_mark_eV": -2.9, "upper_mark_eV": -0.4}, "Ru 4d": {"electrons_per_atom": 7.4, "centre_eV": -1.9, "lower_mark_eV": -3.2, "upper_mark_eV": -0.6}, "Zn 3d": {"electrons_per_atom": 9.9, "centre_eV": -7.1, "lower_mark_eV": -7.2, "upper_mark_eV": -7.0}}, "states_at_the_fermi_level_per_eV_per_atom": 0.6, "mean_states_per_eV_per_atom_in_ranges_from_the_fermi_level": {"−1.5 to 0 eV": 1.12, "−0.3 to 0 eV": 0.79, "0 to 0.3 eV": 0.58, "0 to 1.5 eV": 0.8}, "shares_at_the_fermi_level_percent": {"Ru 4d": 51, "La 5d": 28, "La 4f": 4, "the rest": 17}, "states_at_the_fermi_level_per_eV_per_atom_of_its_element": {"La 5d": 0.39, "La 4f": 0.055, "Ru 4d": 0.72, "Zn 3d": 0.018}}, "structure": {"cell": {"a": 4.393, "b": 13.232, "c": 5.807, "beta": 111.59}, "sites": [["La", "2e", 0.0578, 0.25, 0.0456], ["La", "4f", 0.3092, 0.101, 0.6049], ["Ru", "2e", 0.8168, 0.25, 0.4359], ["Ru", "4f", 0.4276, 0.5861, 0.8192], ["Zn", "2a", 0, 0, 0]], "relaxed_in": "r²SCAN", "starting_structure": "a calculated one from the Alexandria database"}, "ground_state": {"method": "r²SCAN", "program": "our DFT code", "energy_above_hull_meV_per_atom": 68, "magnetic_order": "none"}, "notes_on_the_results": {"notes": ["Within 1.5 eV of the Fermi level the density of states, per eV and atom and averaged over about 0.1 eV, is highest (1.72) at the lower end of that range. Within 1.5 eV of the Fermi level it is lowest (0.54) at +0.15 eV.", "The remaining notes are on the crystal's structure and ground state.", "The crystal's relaxation began in space group Cmcm with 14 atoms in the primitive cell, and didn't keep that symmetry."]}, "run_times": {"this_property": ["Our DFT code, r²SCAN single point with density of states (28 atoms, 105 k-points, 480-point k-mesh for the density of states): 8.6 min on 16 vCPUs (Intel Xeon)."]}}